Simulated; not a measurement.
{"formula": "NdNiB5O10", "space_group": "P2_1/c", "property": "surface energy and band edges", "of": {"face": "(1 0 -2)", "termination": "O, with Nd at 0.11 Å beneath it as cut"}, "method": {"name": "r²SCAN+U (U = 2.4 eV on Ni) on a slab, with HSE06 for the band edges that are marked so", "program": "our DFT code", "known_error": "Magnets with a gap are untested, and on ten faces of other crystals ionisation energies were on average 0.8 eV too low in r²SCAN and 0.4 eV off in HSE06, and up to 1.7 and 1.1 too low. No slab in those tests had a U."}, "notes": ["The slab was started in the crystal's magnetic order, and no other was tried at the face.", "The band edges are the crystal's own, and leave out the face's states in the gap.", "The moments are sizes, for each element's outermost atoms, however deep those lie. Each is within a sphere whose radius is about 0.4 of its atom's shortest bond, so a change in that bond at the face changes the value by that alone.", "The cut breaks 12.0 Nd–O (2.32 to 2.64 Å) and 4.0 Ni–O (2.07 Å) bonds per nm², for the two new faces together.", "With a U, the d or f electrons at a face may have several states, and no other was sought.", "The band edges leave out the 4f levels of Nd, which may really lie in the gap and set the ionisation energy or the affinity.", "The slab is bare and stoichiometric. A learned potential (PET-OMat) chose its cut and starting positions, from which r²SCAN+U relaxed it, with its middle held. A reconstruction may have been missed.", "The remaining notes are on the crystal's structure and ground state.", "Nd is calculated as trivalent, with its 4f electrons held in the core, so their moment and levels are left out. Its PAW file is pslibrary's, regenerated with an added f projector that was set by agreement with VASP.", "In our tests on oxides of divalent Mn or Ni, the gap in r²SCAN with a U was mostly too narrow, by up to 1.8 eV.", "r²SCAN+U can choose the wrong magnetic order, or give one to a crystal that really has none."], "caution": "Some of these results are doubtful; see the notes after them.", "structure": {"cell": {"a": 8.628, "b": 7.585, "c": 12.453, "beta": 130.37}, "sites": [["Nd", "4e", 0.0552, 0.181, 0.2352], ["Ni", "4e", 0.4748, 0.5882, 0.8723], ["B", "4e", 0.0907, 0.6752, 0.6078], ["B", "4e", 0.157, 0.5982, 1.0001], ["B", "4e", 0.2753, 0.0344, 0.0548], ["B", "4e", 0.348, 0.5785, 0.2603], ["B", "4e", 0.4819, 0.1871, 0.913], ["O", "4e", 0.0291, 0.7241, 0.987], ["O", "4e", 0.0912, 0.1074, 0.9183], ["O", "4e", 0.1195, 0.5493, 0.8822], ["O", "4e", 0.2014, 0.7108, 0.2335], ["O", "4e", 0.2333, 0.5264, 0.6481], ["O", "4e", 0.3183, 0.5364, 0.1306], ["O", "4e", 0.3202, 0.0879, 0.8055], ["O", "4e", 0.3252, 0.624, 0.5098], ["O", "4e", 0.4286, 0.1515, 0.4308], ["O", "4e", 0.4494, 0.1534, 0.1339]], "relaxed_in": "r²SCAN+U (U = 2.4 eV on Ni)", "starting_structure": "a measured one from the Crystallography Open Database", "slab": {"atoms": 204, "thickness_A": 18.6, "surface_cell": {"a": 7.58, "b": 13.21, "gamma": 90.0}}}, "values": {"surface_energy_J_per_m2": 0.97, "ionisation_energy_eV": 6.04, "electron_affinity_eV": 2.12, "ionisation_energy_hse06_eV": 6.78, "electron_affinity_hse06_eV": 1.59, "gap_at_face_eV": 3.64, "filled_surface_states_above_valence_top_eV": 0.1, "empty_surface_states_below_conduction_bottom_eV": 0.17, "tensile_surface_stress_averaged_over_directions_N_per_m": 0.6, "outer_atoms_move_out_from_slab_middle_A": {"O": -0.16}, "moment_within_spheres_of_topmost_atoms_μB": {"Ni": 1.69}, "their_moment_within_spheres_in_the_crystal_μB": {"Ni": 1.73}}, "ground_state": {"method": "r²SCAN+U", "program": "our DFT code", "energy_above_hull_meV_per_atom": 0, "magnetic_order_without_4f_moments": "ferromagnetic", "kind_of_order_is_decided_in_this_method": false}, "notes_on_the_results": {"notes": ["The surface stress isn't converged with thickness: a thinner slab gives 0.8 N/m.", "The remaining notes are on the crystal's structure and ground state.", "The magnetic order is undecided, since the lowest states are too close to rank with confidence."]}, "run_times": {"this_property": ["The learned potential PET-OMat, first guess at the structure, which DFT may not use (68 atoms): 21 s on 4 vCPUs (AMD EPYC).", "The learned potential PET-OMat, screening and relaxations of candidate slabs, 6 runs: from 9 s (at most 96 atoms) to 14 min (at most 200 atoms, 7 faces) on 16 vCPUs (AMD EPYC), summing to 26 min.", "Our DFT code, r²SCAN+U relaxation in a fixed cell, 6 runs (spin-polarised, cell with vacuum): from 2.8 min (136 atoms, 6 k-points, 7 steps) to 7.7 min (204 atoms, 6 k-points, 6 steps) on 16 vCPUs (Intel Xeon), summing to 30 min.", "Our DFT code, r²SCAN+U single point, 12 runs (spin-polarised): from 28 s (68 atoms, 3×3×3 k-mesh) to 4.2 min (204 atoms, 9 k-points, cell with vacuum) on 16 vCPUs (Intel Xeon), summing to 27 min.", "Our DFT code, r²SCAN+U single point with band energies, 5 runs (spin-polarised): from 21 s (68 atoms, 12 k-points, bands at 1 k-point) to 10 min (204 atoms, 9 k-points, bands at 17 k-points, cell with vacuum) on 16 vCPUs (Intel Xeon), summing to 26 min.", "Our DFT code, HSE06 single point with band energies (68 atoms, 12 k-points, bands at 3 k-points, spin-polarised): 15 min on 32 vCPUs (Intel Xeon).", "Our DFT code, HSE06 single point, unfinished (136 atoms, 4 k-points, spin-polarised, cell with vacuum): 10 h on 32 vCPUs (Intel Xeon).", "Our DFT code, HSE06 single point, 2 runs (136 atoms, spin-polarised, cell with vacuum): 1.7 h (2 k-points) and 3.6 h (4 k-points) on 32 vCPUs (Intel Xeon).", "Together these used 540 vCPU-hours.", "These runs were for 3 cuts of its faces together."]}}